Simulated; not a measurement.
{"material": "Fd-3m PrPt₂(111) on Fm-3m Al(111)", "family": "joints between two conductors", "design": {"substrate": "Al", "film": "PrPt2", "fit": 1}, "method": "One abrupt interface between two stoichiometric slabs in vacuum, at 0 K, with the film strained to the substrate. Indices are on the axes of each space group's standard setting. Each crystal was relaxed beforehand in r²SCAN+rVV10 in VASP. The learned potential PET-MAD ranked its faces and endings, and with D3 chose the arrangement, and but for magnetic metals and some other magnets set the film's thinning and inner displacements and each slab's far face, which DFT holds as they are. r²SCAN+rVV10 in our DFT code (PAW, 480 eV, dipole correction) relaxed up to 6 Å on each side of the interface, and the same atoms of each slab alone, for up to three pairs of endings. The values are those of the pair with the highest work of separation less the cost of its two cuts, which is the potential's less what the bare slabs gain in DFT.", "check_against_measurements": {"summary": "The works were compared with published values for 30 pairs. The 6 pairs of solid elements, whose values rest on estimated surface energies, were 0.27 J/m² off (root mean square), but the 24 of a metal on a carbide, nitride or boride, mostly measured as liquid drops and then raised by 28% (the median by which the solid metals' calculated surface energies exceed their liquids' measured surface tensions), were 1.3 J/m² too high on average, and their differences hardly beat predicting none (1.15 against 1.26 J/m²). The work functions of 41 faces, nearly all of elements, were 0.31 eV off, and 0.11 eV too low on average. Works between other compounds, and the distance, are unchecked. About a fifth of the library was added after this comparison: most of its magnets, ordered alloys and semimetals, every crystal of over 24 atoms, and those with Pr, Nd or a noble gas.", "properties": {"work of separation": {"bar": "missed, with an error in a change of 1.18 J/m², against a bar of 0.45 and 1.44 for predicting no change", "least_change_taken_as_resolved": "1.45 J/m²"}, "contact potential": {"bar": "missed, with an error in a change of 0.41 eV, against a bar of 0.30 and 0.82 for predicting no change", "least_change_taken_as_resolved": "0.45 eV"}}}, "warnings": ["The 4f electrons of Pr are held in the core, as for a trivalent atom, by pslibrary's PAW files with an added f projector that was set by agreement with VASP.", "Nothing tests how far the two crystals would react in time, or whether this interface could be grown. Other faces, endings or oxygen contents can give very different values."], "substrate": {"formula": "Al", "space_group": "Fm-3m", "lattice_lengths_A": [3.978, 3.978, 3.978], "face": "(111)", "cells_in_the_ending": 1, "outer_planes_before_relaxing": "Al, Al at 2.3 Å", "bare_work_function_eV": 4.11}, "film": {"formula": "PrPt2", "space_group": "Fd-3m", "lattice_lengths_A": [7.769, 7.769, 7.769], "face": "(111)", "cells_in_the_ending": 1, "outer_planes_before_relaxing": "Pt, Pr at 0.6 Å, Pt₃ at 2.2 Å", "on_the_relaxed_bare_face": "each element's outermost atom lies at a depth of 0.0 Å for Pt and 0.4 Å for Pr", "note": "The lattice lengths are the unstrained crystal's, and the bare levels the strained film's.", "bare_work_function_eV": 3.9}, "fit": "1 cell of PrPt₂(111) on 4 of Al(111), with [1-10] along [10-1], in 27.4 Å² and 42 atoms; the film is strained by +2.4% and +2.4% in the plane and −2.0% along its normal", "values": {"work_of_separation_J_per_m2": 3.02, "shortest_distance_across_A": 2.47, "contact_potential_eV": -0.22}, "standard_errors": {}, "definitions": {"work_of_separation_J_per_m2": "The energy to part the interface into two relaxed slabs, with the film still strained.", "shortest_distance_across_A": "The shortest distance between an atom of the substrate and one of the film.", "contact_potential_eV": "The film's work function less the substrate's, on the bare faces that join."}, "search": ["the learned potential PET-MAD, with D3's dispersion, relaxed 48 placings of 3 pairs of endings, and has a work of separation of 3.15 J/m² for this one", "PrPt₂ ends, before relaxing and in one cell of its face, in Pt, Pr at 0.6 Å, Pt₃ at 2.2 Å", "the potential has no spin, and was given La in place of Pr"], "other_endings": ["in the same DFT with PrPt₂ ending in Pr, Pt at 0.6 Å, Pr at 1.1 Å, Pt₃ at 2.8 Å, which ranks 0.29 J/m² behind: contact potential −0.52 eV and work of separation 2.77 J/m², with a bare work function of 3.60 eV for PrPt₂ and Pt–Al nearest across (its joined cell's furthest atom, of Al, moved 0.42 Å)", "in the same DFT with PrPt₂ ending in Pr, Pt₃ at 1.7 Å, which ranks 0.85 J/m² behind: contact potential −1.58 eV and work of separation 2.20 J/m², with a bare work function of 2.53 eV for PrPt₂ and Pt–Al nearest across (its joined cell's furthest atom, of Al, moved 3.93 Å; less sure, for a rearranged joined cell and the start of a reaction or of mixing)"], "bonding": "shortest distance across 2.47 Å (Pt–Al, the film's atom first); contacts within 1.17 times their covalent radii and 0.7 Å of both atoms' shortest: Pt–Al 10.9 per nm² at 2.47–2.48 Å, Pr–Al 3.6 per nm² at 2.91 Å", "structure": {"cell_A": [[5.625, 0.0, 0.0], [-2.813, 4.872, 0.0], [0.0, 0.0, 40.32]], "symbols": "Al Al Al Al Al Al Al Al Al Al Al Al Al Al Al Al Al Al Al Al Al Al Al Al Pr Pt Pt Pt Pr Pt Pr Pt Pt Pt Pr Pt Pr Pt Pt Pt Pr Pt", "substrate_atoms": 24, "positions_from_the_learned_potential_A": [[1.4, 0.8, 7.11], [0.0, 1.62, 9.43], [0.0, 0.0, 11.73], [1.41, 0.81, 14.02], [-0.05, 1.6, 16.29], [-2.79, 4.87, 18.85], [-0.0, 3.24, 7.11], [-1.4, 4.06, 9.43], [-1.41, 2.44, 11.73], [-0.0, 3.25, 14.02], [-1.41, 4.06, 16.41], [-1.41, 2.48, 18.85], [4.22, 0.8, 7.11], [2.81, 1.62, 9.43], [2.81, 0.0, 11.73], [4.22, 0.81, 14.02], [2.86, 1.6, 16.29], [-0.03, 4.87, 18.85], [2.81, 3.24, 7.11], [1.41, 4.06, 9.43], [1.41, 2.44, 11.73], [2.81, 3.25, 14.02], [1.4, 4.12, 16.29], [1.4, 2.44, 18.25], [-1.44, 4.09, 33.21], [-0.03, 1.63, 31.76], [1.41, 4.09, 31.75], [2.82, 1.61, 31.75], [-1.42, 4.07, 29.98], [1.4, 2.44, 29.55], [4.21, 0.82, 29.03], [2.81, 3.25, 27.34], [1.4, 0.82, 27.34], [-0.01, 3.25, 27.33], [4.21, 0.82, 25.62], [-1.42, 4.07, 25.15], [1.4, 2.45, 24.57], [2.8, 0.0, 22.94], [4.21, 2.45, 22.94], [5.62, 0.0, 22.95], [1.4, 2.44, 21.2], [4.21, 0.82, 20.69]], "relaxed_positions_A": [[1.4, 0.8, 7.11], [0.0, 1.62, 9.43], [0.0, 0.0, 11.73], [1.41, 0.81, 14.02], [-0.05, 1.61, 16.31], [-2.8, 4.87, 18.88], [-0.0, 3.24, 7.11], [-1.4, 4.06, 9.43], [-1.41, 2.44, 11.73], [0.0, 3.25, 14.02], [-1.41, 4.06, 16.44], [-1.42, 2.48, 18.88], [4.22, 0.8, 7.11], [2.81, 1.62, 9.43], [2.81, 0.0, 11.73], [4.22, 0.81, 14.02], [2.84, 1.61, 16.32], [-0.04, 4.87, 18.88], [2.81, 3.24, 7.11], [1.41, 4.06, 9.43], [1.41, 2.44, 11.73], [2.81, 3.25, 14.02], [1.39, 4.11, 16.31], [1.4, 2.44, 18.33], [-1.44, 4.09, 33.15], [-0.03, 1.63, 31.7], [1.41, 4.09, 31.7], [2.82, 1.61, 31.7], [-1.42, 4.07, 29.92], [1.39, 2.44, 29.5], [4.2, 0.82, 28.97], [2.8, 3.25, 27.29], [1.39, 0.82, 27.29], [-0.01, 3.25, 27.28], [4.21, 0.82, 25.59], [-1.42, 4.07, 25.1], [1.39, 2.44, 24.56], [2.79, 0.01, 22.93], [4.2, 2.45, 22.93], [5.62, 0.01, 22.93], [1.38, 2.46, 21.24], [4.2, 0.82, 20.72]], "largest_force_eV_per_A": 0.017}, "run_times": ["structure search with the learned potential PET-MAD and D3 (42 atoms): 105 s on 16 vCPUs (AMD EPYC).", "r²SCAN+rVV10 relaxation of a slab in our DFT code, 5 runs (18 to 42 atoms): 32 to 233 s each on 16 vCPUs (AMD EPYC, Intel Xeon).", "r²SCAN+rVV10 single point of a slab in our DFT code, 5 runs (18 to 42 atoms): 19 to 130 s each on 16 vCPUs (AMD EPYC, Intel Xeon).", "r²SCAN+rVV10 relaxation of a slab in our DFT code, 2 runs (18 atoms): 265 to 296 s each on 16 vCPUs (Intel Xeon).", "r²SCAN+rVV10 single point of a slab in our DFT code, 2 runs (18 atoms): 61 to 120 s each on 16 vCPUs (AMD EPYC, Intel Xeon)."]}